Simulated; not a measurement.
{"material": "amorphous SiO₂/largely crystalline HfO₂ with an oxide layer of 50% Ce and 50% Po", "family": "dipole layers between amorphous silica and largely crystalline hafnia", "design": {"dopant": "Ce", "codopant": "Po", "share": 50}, "added_cations_1e14_per_cm2": {"Ce": 3.63, "Po": 3.63}, "method": "Learned potentials made this structure. NEP89 quenched the two films, and PET-MAD relaxed them, and then, with every mass set to 25 u, melted the middle of the stack at 5000 K, held it at 3200 K for 4.5 ps, cooled it to 1400 K in 9 ps and then to 100 K, and relaxed it. r²SCAN at 500 eV (PAW, Γ point, dipole correction) then relaxed it for up to 12 steps, towards 0.12 eV/Å. Atoms tagged 0 stayed where the potentials put them, and those tagged 2 moved as one body. The undoped stacks' and crystalline oxides' values were calculated beforehand in the DFT code, with the same PAW files. A threshold shift is the vacuum step of a blank, which is the same stack with a layer of HfO₂, less this stack's.", "check_against_measurements": "This method missed its check: for six elements, differences between mean shifts were 0.32 V off, where 0.25 was allowed and predicting no change gives 0.44. That supports a large change's direction, and not its size. The other quantities are unchecked. No measured shift was compared for Ce. No measured shift was compared for Po.", "limits": "There is no silicon channel, gate metal or fixed charge, and the layer was put at the interface by hand. The potentials have no explicit long-range electrostatics. PET-MAD's energies favour large dipoles more than r²SCAN's do, so it probably exaggerates differences between layers. The slab's free faces can set its gap. The melt's height is fixed by an assumed volume for each oxide, which the added thickness mostly repeats.", "note": "This is one small glass. Its step scatters from glass to glass by 0.6 to 1.2 V, depending on the layer, so only the mean of many is a prediction. A state's shares are as the DFT code divides it among the atoms, and another division would give other shares.", "zero_of_the_shifts": "The blank only adds HfO₂ to HfO₂, which should shift nothing, yet its vacuum step lies 0.26 ± 0.05 V from that of the stack with no layer, for an unknown cause. So the zero of these shifts is unsure by about that much, and those from the blank were mostly more negative than the measured ones.", "threshold_shift_of_all_cells_V": {"mean": -0.741, "standard_error": 0.06, "cells": 122, "mean_from_the_stack_with_no_layer": -0.474}, "r2SCAN": {"vacuum_step_hafnia_less_silica_eV": -0.455, "slab_gap_eV": 1.057, "highest_filled_state_shares": {"O": 0.95, "Si": 0.0, "Hf": 0.05, "Ce": 0.0, "Po": 0.0}, "lowest_empty_state_shares": {"O": 0.03, "Si": 0.0, "Hf": 0.0, "Ce": 0.97, "Po": 0.0}, "threshold_shift_V": -0.821, "largest_force_left_eV_per_angstrom": 0.051, "dopants": {"Ce": {"effective_coordination_number": 4.27, "oxygen_bond_angstrom": 2.179, "share_of_its_oxygens_on_Si": 0.2, "share_of_its_oxygens_on_Hf": 0.47}, "Po": {"effective_coordination_number": 4.33, "oxygen_bond_angstrom": 2.134, "share_of_its_oxygens_on_Si": 0.4, "share_of_its_oxygens_on_Hf": 0.4}}, "Si_O_Si_bridges": 43, "oxygens_on_one_Si": 10, "O_O_bonds": 0}, "structure_from_the_learned_potentials": {"cell_angstrom": [10.5, 10.5, 30.0], "elements": "O O O O O O Si O Si Si Si O O O O O Si Si Si O O O O O O Si Si Si O O O Si O O O O Si O O O O Si O O O O Si Si O O Si Si O O Si O O O O O Si Si Si Si O O O Si O O O Si O O Hf O O Hf Hf Hf O O O Hf O O O O Hf O O O Hf O O Hf O O O O Hf O Hf O O Hf O O O O O O Hf Hf Hf O Hf Hf O O O Hf Hf O Hf O O O Hf O Hf O O O O O O O O Hf Hf O O Hf O O O O Ce O O O Ce O Ce O Ce Po O O Po O Po O O Po O O", "tags": "010001100100101110101101100111011110100001101111011100001100000110101010222211121121122122122121222111221222211122111111122211121211212121222211111111111111111111111111", "positions_angstrom": [[2.609, 7.785, 8.42], [6.999, 7.826, 12.117], [5.663, 5.964, 8.636], [4.306, 8.141, 6.471], [8.296, 1.01, 6.308], [1.553, 7.325, 15.915], [0.295, 5.686, 11.231], [8.242, 5.737, 7.631], [5.286, 4.387, 8.57], [7.166, 2.892, 13.55], [10.488, 8.053, 6.585], [6.395, 3.799, 7.561], [3.886, 5.89, 11.675], [2.153, 3.563, 5.851], [5.414, 3.782, 10.043], [1.157, 9.669, 9.737], [2.895, 4.629, 11.496], [8.825, 5.439, 6.145], [1.245, 8.079, 9.286], [3.838, 4.085, 7.908], [4.821, 1.277, 10.365], [5.878, 6.722, 15.557], [0.274, 1.742, 6.141], [8.744, 2.888, 13.193], [5.166, 9.656, 12.631], [6.728, 1.001, 6.638], [0.624, 3.317, 6.385], [4.652, 9.973, 14.18], [7.877, 6.955, 9.86], [9.79, 0.626, 10.993], [6.477, 1.127, 8.266], [5.674, 0.282, 9.402], [10.168, 10.422, 13.531], [6.614, 9.885, 10.391], [4.052, 0.941, 14.417], [6.797, 8.0, 7.655], [1.004, 3.546, 9.485], [1.538, 8.068, 6.067], [9.853, 0.628, 8.336], [2.889, 5.972, 6.396], [6.051, 10.086, 6.214], [9.34, 10.137, 12.193], [1.103, 1.943, 9.788], [4.785, 4.361, 5.491], [3.236, 3.042, 16.013], [2.378, 4.264, 9.981], [3.134, 1.469, 15.716], [0.25, 0.549, 9.69], [9.567, 6.902, 5.847], [6.815, 1.735, 14.653], [6.61, 9.454, 11.94], [8.406, 7.355, 11.324], [9.976, 4.324, 5.816], [4.895, 9.647, 8.536], [7.15, 6.618, 8.448], [6.222, 2.207, 5.654], [5.966, 9.675, 15.117], [1.001, 6.982, 10.476], [7.487, 4.775, 5.382], [0.604, 3.731, 7.94], [3.409, 4.463, 6.374], [5.507, 8.925, 7.217], [6.265, 3.812, 5.94], [5.038, 2.691, 11.184], [9.343, 8.674, 11.459], [0.049, 7.833, 8.237], [10.377, 4.43, 10.274], [2.859, 7.511, 6.836], [9.383, 6.185, 11.899], [9.984, 9.557, 6.236], [6.614, 4.338, 14.163], [9.77, 0.587, 6.729], [8.936, 3.504, 22.604], [1.943, 8.755, 22.611], [7.186, 10.168, 23.089], [3.686, 1.109, 24.618], [0.231, 4.632, 20.929], [3.61, 0.682, 19.211], [1.94, 3.183, 20.495], [5.438, 2.256, 24.192], [1.622, 0.991, 15.256], [7.341, 2.074, 20.348], [3.692, 8.8, 24.569], [0.253, 0.568, 19.177], [7.2, 9.22, 17.343], [1.94, 6.033, 22.801], [7.189, 6.359, 24.613], [7.484, 1.408, 17.245], [7.188, 4.918, 23.088], [1.939, 3.505, 22.607], [8.929, 4.592, 19.115], [5.441, 3.502, 22.605], [3.688, 10.168, 23.092], [1.92, 7.061, 18.914], [8.938, 8.753, 22.607], [7.251, 5.825, 19.289], [0.19, 6.359, 24.616], [5.437, 0.781, 22.804], [7.189, 1.11, 24.614], [0.43, 3.794, 15.257], [0.202, 5.927, 19.29], [2.006, 4.547, 18.975], [8.937, 2.256, 24.189], [3.69, 3.551, 24.563], [1.452, 5.054, 12.238], [1.94, 7.504, 24.193], [1.939, 0.783, 22.803], [0.188, 1.111, 24.616], [3.69, 6.357, 24.614], [3.678, 2.101, 20.751], [7.152, 7.334, 20.727], [3.673, 4.606, 20.962], [0.188, 10.17, 23.092], [3.689, 4.918, 23.087], [8.923, 8.518, 20.472], [5.321, 1.775, 18.934], [5.464, 3.18, 20.468], [3.646, 5.792, 19.255], [7.195, 4.601, 20.967], [0.025, 10.173, 17.24], [9.657, 2.264, 18.583], [5.439, 7.505, 24.189], [1.938, 2.256, 24.191], [0.188, 8.801, 24.567], [5.448, 8.472, 20.534], [3.668, 9.897, 20.926], [7.004, 9.884, 20.914], [8.938, 0.78, 22.801], [1.954, 8.459, 20.485], [5.437, 8.753, 22.604], [6.985, 0.492, 19.028], [5.613, 7.155, 18.697], [5.439, 6.03, 22.799], [0.206, 2.027, 20.833], [7.186, 8.802, 24.564], [0.095, 5.279, 17.302], [7.188, 3.552, 24.565], [5.233, 9.733, 18.893], [0.186, 3.552, 24.562], [0.188, 4.92, 23.089], [8.939, 7.505, 24.192], [8.939, 6.032, 22.801], [0.296, 9.868, 20.908], [9.056, 3.148, 20.522], [8.946, 7.092, 18.975], [3.723, 5.422, 14.485], [3.688, 8.704, 14.49], [1.927, 1.795, 18.944], [4.668, 6.809, 13.463], [5.437, 4.637, 19.094], [3.682, 3.246, 11.932], [7.337, 4.964, 17.166], [1.591, 9.242, 16.45], [9.478, 1.771, 15.579], [1.99, 5.069, 16.157], [3.829, 5.701, 17.179], [9.222, 3.608, 17.013], [5.4, 8.426, 16.981], [1.997, 9.733, 18.894], [8.871, 10.156, 19.268], [0.169, 2.111, 13.987], [3.756, 7.326, 20.64], [7.902, 0.27, 15.648], [3.476, 0.427, 16.954], [7.769, 10.317, 12.66], [5.585, 4.699, 16.073], [0.186, 7.396, 20.76], [6.264, 2.559, 12.21]]}, "structure_after_r2SCAN": {"cell_angstrom": [10.5, 10.5, 30.0], "elements": "O O O O O O Si O Si Si Si O O O O O Si Si Si O O O O O O Si Si Si O O O Si O O O O Si O O O O Si O O O O Si Si O O Si Si O O Si O O O O O Si Si Si Si O O O Si O O O Si O O Hf O O Hf Hf Hf O O O Hf O O O O Hf O O O Hf O O Hf O O O O Hf O Hf O O Hf O O O O O O Hf Hf Hf O Hf Hf O O O Hf Hf O Hf O O O Hf O Hf O O O O O O O O Hf Hf O O Hf O O O O Ce O O O Ce O Ce O Ce Po O O Po O Po O O Po O O", "tags": "010001100100101110101101100111011110100001101111011100001100000110101010222211121121122122122121222111221222211122111111122211121211212121222211111111111111111111111111", "positions_angstrom": [[2.609, 7.785, 8.42], [7.014, 7.798, 12.089], [5.663, 5.964, 8.636], [4.306, 8.141, 6.471], [8.296, 1.01, 6.308], [1.56, 7.141, 15.732], [0.304, 5.684, 11.222], [8.242, 5.737, 7.631], [5.286, 4.387, 8.57], [7.158, 2.778, 13.483], [10.488, 8.053, 6.585], [6.395, 3.799, 7.561], [3.89, 5.887, 11.588], [2.153, 3.563, 5.851], [5.422, 3.763, 10.036], [1.162, 9.671, 9.733], [2.897, 4.622, 11.468], [8.825, 5.439, 6.145], [1.245, 8.081, 9.284], [3.838, 4.085, 7.908], [4.756, 1.263, 10.312], [5.859, 6.539, 15.415], [0.274, 1.742, 6.141], [8.734, 2.775, 13.112], [5.157, 9.582, 12.565], [6.728, 1.001, 6.638], [0.624, 3.317, 6.385], [4.638, 9.891, 14.114], [7.883, 6.906, 9.854], [9.77, 0.616, 10.971], [6.477, 1.127, 8.266], [5.666, 0.283, 9.394], [10.223, 10.281, 13.446], [6.626, 9.903, 10.377], [4.063, 0.87, 14.298], [6.797, 8.0, 7.655], [0.992, 3.536, 9.484], [1.538, 8.068, 6.067], [9.853, 0.628, 8.336], [2.889, 5.972, 6.396], [6.051, 10.086, 6.214], [9.347, 10.076, 12.136], [1.101, 1.937, 9.794], [4.785, 4.361, 5.491], [3.295, 2.929, 15.905], [2.37, 4.25, 9.963], [3.137, 1.365, 15.604], [0.249, 0.546, 9.684], [9.567, 6.902, 5.847], [6.846, 1.662, 14.642], [6.615, 9.418, 11.909], [8.413, 7.32, 11.304], [9.976, 4.324, 5.816], [4.895, 9.647, 8.536], [7.15, 6.618, 8.448], [6.222, 2.207, 5.654], [5.928, 9.559, 15.046], [1.007, 6.982, 10.471], [7.487, 4.775, 5.382], [0.604, 3.731, 7.94], [3.409, 4.463, 6.374], [5.507, 8.925, 7.217], [6.265, 3.812, 5.94], [5.015, 2.655, 11.153], [9.334, 8.646, 11.354], [0.049, 7.833, 8.237], [10.371, 4.426, 10.274], [2.859, 7.511, 6.836], [9.397, 6.174, 11.908], [9.984, 9.557, 6.236], [6.587, 4.211, 14.068], [9.77, 0.587, 6.729], [8.912, 3.108, 22.456], [1.919, 8.359, 22.463], [7.163, 9.773, 22.941], [3.663, 0.713, 24.47], [0.21, 4.261, 20.778], [3.588, 0.367, 19.072], [1.912, 2.839, 20.344], [5.414, 1.86, 24.044], [1.631, 0.927, 15.111], [7.331, 1.726, 20.204], [3.668, 8.404, 24.421], [0.229, 0.246, 19.024], [7.219, 8.957, 17.21], [1.916, 5.637, 22.653], [7.165, 5.964, 24.465], [7.49, 1.151, 17.16], [7.164, 4.522, 22.94], [1.915, 3.109, 22.459], [8.895, 4.278, 18.978], [5.418, 3.106, 22.457], [3.664, 9.772, 22.945], [1.886, 6.716, 18.777], [8.914, 8.357, 22.459], [7.222, 5.5, 19.158], [0.166, 5.963, 24.468], [5.413, 0.385, 22.656], [7.165, 0.714, 24.466], [0.407, 3.652, 15.096], [0.169, 5.604, 19.182], [1.979, 4.218, 18.814], [8.914, 1.86, 24.041], [3.666, 3.155, 24.415], [1.464, 5.052, 12.22], [1.917, 7.108, 24.045], [1.915, 0.387, 22.655], [0.164, 0.715, 24.468], [3.666, 5.962, 24.466], [3.65, 1.746, 20.603], [7.124, 6.976, 20.605], [3.656, 4.238, 20.801], [0.165, 9.774, 22.944], [3.665, 4.522, 22.94], [8.904, 8.179, 20.333], [5.308, 1.443, 18.799], [5.437, 2.848, 20.317], [3.607, 5.449, 19.112], [7.153, 4.231, 20.808], [-0.02, 9.96, 17.03], [9.665, 1.988, 18.423], [5.415, 7.109, 24.041], [1.915, 1.86, 24.043], [0.164, 8.405, 24.419], [5.423, 8.12, 20.397], [3.63, 9.531, 20.764], [6.983, 9.522, 20.747], [8.914, 0.384, 22.653], [1.933, 8.127, 20.322], [5.413, 8.357, 22.457], [6.976, 0.16, 18.905], [5.64, 6.87, 18.534], [5.415, 5.634, 22.651], [0.175, 1.66, 20.676], [7.162, 8.406, 24.416], [0.042, 5.058, 17.17], [7.165, 3.157, 24.418], [5.199, 9.413, 18.745], [0.162, 3.156, 24.415], [0.164, 4.524, 22.941], [8.915, 7.109, 24.044], [8.916, 5.636, 22.654], [0.294, 9.509, 20.735], [9.037, 2.804, 20.374], [8.916, 6.774, 18.844], [3.674, 5.323, 14.319], [3.626, 8.644, 14.387], [1.903, 1.47, 18.793], [4.626, 6.752, 13.421], [5.404, 4.306, 18.917], [3.678, 3.24, 11.913], [7.292, 4.72, 17.025], [1.6, 9.134, 16.243], [9.494, 1.564, 15.45], [1.934, 4.987, 16.031], [3.839, 5.528, 17.035], [9.196, 3.371, 16.878], [5.425, 8.173, 16.892], [1.975, 9.402, 18.683], [8.866, 9.834, 19.135], [0.155, 2.002, 13.867], [3.742, 6.969, 20.476], [7.903, 0.11, 15.53], [3.46, 0.258, 16.793], [7.785, 10.252, 12.649], [5.542, 4.511, 15.954], [0.164, 7.047, 20.633], [6.238, 2.418, 12.158]]}, "run_times": ["melt and quench of 2 cells with the learned potential PET-MAD, 64 runs (168 atoms): 2,161 to 6,933 s each on 4 vCPUs (AMD EPYC, Intel Xeon).", "r²SCAN relaxation, 127 runs (168 atoms): 713 to 6,654 s each on 16 vCPUs (AMD EPYC, Intel Xeon).", "HSE06 single point, 4 runs (168 atoms): 959 to 1,657 s each on 16 vCPUs (AMD EPYC, Intel Xeon).", "r²SCAN relaxation, with no result as it passed its time limit: 21,604 s on 16 vCPUs (Intel Xeon)."]}